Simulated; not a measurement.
{"subject": "4H-SiC with Bi on 6.25% of the C sites (3.0×10²¹ cm⁻³)", "series": ["Dopants on 6.25% of the C sites of 4H-SiC (3.0×10²¹ cm⁻³)", "Bi on C in 4H-SiC"], "host": {"name": "4H-SiC", "space_group": "P6_3mc", "conventional_vectors_ang": {"a": [1.539, -2.665, 0.0], "b": [-3.078, 0.0, 0.0], "c": [0.0, 0.0, -10.077]}, "about": "Its lattice was relaxed beforehand in our DFT code, with r²SCAN.", "conduction_edge_at": "M", "valence_edge_at": "Γ"}, "cell": {"about": "One neutral dopant in a periodic cell with the undoped lattice, so the dopants form an ordered array, all of them substitutional, with no pairs, clusters or compensating defects. It doesn't show whether so much can be dissolved, or how much of it would be active in a real sample. In particular, one neutral dopant can't form a negative DX centre by taking another's electron.", "formula": "Si16C15Bi", "nearest_dopants_apart_ang": 6.2, "vectors_ang": [[6.156, 0.0, 0.0], [-3.078, 5.331, 0.0], [0.0, 0.0, 10.077]]}, "structure": {"method": "r²SCAN in VASP 6.6.1 (our patched build), on a k-mesh of 4×4×4, shifted off Γ, with our own optimiser. PBEsol first relaxed 12 starts with no symmetry in a cell of 72 atoms: the dopant on each of the 2 distinct sites, and on the best one or two, with its neighbours moved out or in, with a bond broken in either of two ways, and shaken. r²SCAN then relaxed the lowest few there, each with the symmetry that it nearly had, and the best once more with no symmetry and a bond stretched. The lowest, and up to three others that might be lower at this concentration, were then relaxed in this cell. A form with less symmetry is taken only if it's lower by about 0.03 eV. In r²SCAN, a dopant whose valence differs from the replaced atom's began with a moment, and unless one is given lost it, or was lower without it. A hybrid's own relaxation, which wasn't run, might trap a carrier that this leaves free. On a k-mesh of 6×6×6, shifted off Γ, the best form's forces were large, so it was relaxed again there. The other forms' energies are from before that, on the first mesh.", "site": "C 2b, beside 4 Si (hexagonal)", "point_group": "3m", "keeps_the_site's_symmetry": true, "dopant's_move_ang": 0.04, "bonds_ang": ["Si 2.344", "Si 2.369", "Si 2.369", "Si 2.369"], "moment_bohr_magnetons": 0.51, "the_replaced_atom's_bonds_ang": ["Si 1.883", "Si 1.883", "Si 1.883", "Si 1.895"], "atoms_near_the_dopant_ang": ["Bi 0.000 0.000 0.000", "Si 0.000 0.000 -2.343", "Si 1.924 1.111 0.823", "Si -1.924 1.111 0.823", "Si 0.000 -2.222 0.823"], "other_forms": [{"energy_over_it_eV": 0.21, "site": "C 2a, beside 4 Si (quasi-cubic)", "point_group": "3m", "keeps_the_site's_symmetry": true, "dopant's_move_ang": 0.0, "bonds_ang": ["Si 2.348", "Si 2.394", "Si 2.394", "Si 2.394"]}], "notes": ["The dopant's neighbours lie only 2.31 Å from the next dopant's, so this structure and its levels may be peculiar to this array.", "Another site or form lies close, and the other methods might prefer it."]}, "lattice_strain": {"method": "r²SCAN in VASP 6.6.1 (our patched build): the doped cell's stress, less the undoped cell's and corrected for the plane waves' cutoff and the forces left on its atoms, over the host's stiffness. This is the strain that would free the cell, to first order, averaged over the dopant's orientations. It includes the free carriers' own effect. The bands below are at the undoped lattice, and the gap's further change is the undoped host's under this strain, in r²SCAN.", "known_error": "Against measured lattices, for 17 dopants in Si, Ge, diamond, GaAs, GaSb and two oxides, the median error in the strain over the dopants' density was 0.25 Å³, or 9%, with every sign right, which passed our check. In those oxides, Nb's in SrTiO₃ was 1% too large, and Sn's in In₂O₃ 37% too small. It has no layered host.", "mean_linear_strain_percent": 2.564, "by_axis_percent": {"across c": 2.27, "along c": 3.151}, "linear_strain_over_the_dopants'_density_ang3": 8.48, "gap's_further_change_eV": -0.091}, "bands": {"method": "Each method is a self-consistent run in VASP 6.6.1 (our patched build) on the structure above, with a Gaussian smearing of 0.08 eV and no spin–orbit coupling. Our own script unfolds its orbitals by projecting them on the host's Bloch states. A doped cell's band edge is where most of the weight of the host's edge state has gone, so the dopant's own states may lie in the gap beyond it. Where the dopant splits degenerate states, an edge or valley is the mean of those that fold onto one k-point of the cell. Changes are from the same cell with no dopant, and an edge's own shift is against the mean potential at the cores of the host's atoms beyond the dopant's neighbours. A share on an atom is that of the weight within all the atoms' spheres. Carriers count as free where over half of their orbital (or 35%, if that gives a whole number of them) lies on the host's few states nearest the edge, or nearly all on its nearest dozen, and the edge itself holds some. Two filled orbitals that share one such state evenly count as one. The plane waves reach 430 eV, with the PAW files Bi_d_GW, C_GW and Si_GW. Levels are from the doped cell's valence edge, and their ranges are over the k-points that were run. The dopant's own are the states with over a quarter of their weight on it, within the energies that were looked at. For these levels, an edge that isn't well defined is taken as the undoped cell's, aligned by the potential at the cores, or, in a cell with no free carriers or partly filled band, as its lowest empty level, if that is higher.", "known_error": "Which of a dopant's carriers are bound, and its own levels, weren't checked against measurements, and one dopant in a cell can't be a mixture of charge states. Mo on 6.25% of In₂O₃'s In sites has no free electrons here in HSE06, though measured Mo-doped films have 2 to 5×10²⁰ cm⁻³. In our tests on F in ZnO and Al in Si, a cutoff of 620 eV with finer grids moved the meta-GGAs' change of gap, Fermi level and mass by at most 1%. For Al in 54 atoms of Si, a finer k-mesh moved HSE06's by 3%, 1% and under 1%. The array's shape matters. For 147 dopants in two shapes of cell, scaled to one concentration, r²SCAN's change of gap differed by a median of 0.012 eV (28% of it), and for one in ten by over 0.04 eV, or more than its own size.", "HSE06, a screened hybrid": {"k_mesh": "3×3×3, through Γ", "spin": "It was started with a moment, and the array's moments are all parallel. An edge's level is the two spins' mean.", "outcome": "It gives no free carriers to the host's bands. The Fermi level lies in a partly filled band of the dopant's own making.", "moment_bohr_magnetons": {"in_the_dopant's_sphere": 0.15, "in_its_neighbours'": 0.07}, "undoped_gap_eV": 3.137, "conduction_edge": {"note": "It isn't well defined, since the dopant spreads its weight over levels that lie well apart.", "split_in_the_minority_spin_between": [{"shift_eV": -3.333, "weight_percent": 8}, {"shift_eV": -0.412, "weight_percent": 16}, {"shift_eV": -0.366, "weight_percent": 12}, {"shift_eV": 0.154, "weight_percent": 17}, {"shift_eV": 0.362, "weight_percent": 34}]}, "valence_edge": {"note": "It isn't well defined, since the dopant spreads its weight over levels that lie well apart.", "split_in_the_majority_spin_between": [{"shift_eV": -0.401, "weight_percent": 67}, {"shift_eV": 2.373, "weight_percent": 20}]}, "impurity_bands_in_the_gap": [{"spin": "majority", "range_at_its_few_k_points_eV": [-0.11, 0.84], "on_the_dopant_percent": 32, "on_its_neighbours_percent": 17, "can_hold_electrons": 1}, {"spin": "minority", "range_at_its_few_k_points_eV": [-0.06, 0.95], "on_the_dopant_percent": 33, "on_its_neighbours_percent": 18, "can_hold_electrons": 1}, {"spin": "majority", "range_at_its_few_k_points_eV": [0.29, 2.37], "on_the_dopant_percent": 28, "on_its_neighbours_percent": 26, "can_hold_electrons": 1}, {"spin": "minority", "range_at_its_few_k_points_eV": [0.61, 2.78], "on_the_dopant_percent": 27, "on_its_neighbours_percent": 26, "can_hold_electrons": 1}, {"spin": "majority", "range_at_its_few_k_points_eV": [1.61, 2.37], "on_the_dopant_percent": 36, "on_its_neighbours_percent": 21, "can_hold_electrons": 1}, {"spin": "minority", "range_at_its_few_k_points_eV": [2.04, 2.78], "on_the_dopant_percent": 37, "on_its_neighbours_percent": 22, "can_hold_electrons": 1}], "dopant's_own_levels": [{"shell": "p", "spin": "majority", "range_at_its_few_k_points_eV": [0.15, 0.34], "on_the_dopant_percent": 36}, {"shell": "p", "spin": "minority", "range_at_its_few_k_points_eV": [0.25, 0.91], "on_the_dopant_percent": 37}, {"shell": "p", "spin": "majority", "range_at_its_few_k_points_eV": [1.73, 1.78], "on_the_dopant_percent": 42}, {"shell": "p", "spin": "minority", "range_at_its_few_k_points_eV": [2.15, 2.21], "on_the_dopant_percent": 42}], "energies_looked_at_eV": [-1.5, 6.6], "notes": ["Its k-mesh is too coarse to give a wide band's mean level or filling, and may part one such band into several entries."]}, "r²SCAN, a meta-GGA": {"k_mesh": "6×6×6, shifted off Γ", "spin": "It was started with a moment, and the array's moments are all parallel. An edge's level is the two spins' mean.", "outcome": "It gives no free carriers to the host's bands. The Fermi level lies in a partly filled band of the dopant's own making.", "moment_bohr_magnetons": {"in_the_dopant's_sphere": 0.11, "in_its_neighbours'": 0.07}, "undoped_gap_eV": 2.605, "conduction_edge": {"note": "It isn't well defined, since the dopant spreads its weight over levels that lie well apart.", "split_in_the_minority_spin_between": [{"shift_eV": -2.836, "weight_percent": 8}, {"shift_eV": -0.394, "weight_percent": 16}, {"shift_eV": -0.25, "weight_percent": 15}, {"shift_eV": 0.214, "weight_percent": 13}, {"shift_eV": 0.389, "weight_percent": 34}]}, "valence_edge": {"note": "It isn't well defined, since the dopant spreads its weight over levels that lie well apart.", "split_in_the_majority_spin_between": [{"shift_eV": -0.39, "weight_percent": 67}, {"shift_eV": 2.197, "weight_percent": 18}]}, "impurity_bands_in_the_gap": [{"spin": "majority", "mean_eV": 0.3, "range_eV": [-0.07, 0.79], "filled_percent": 100, "on_the_dopant_percent": 30, "on_its_neighbours_percent": 18, "can_hold_electrons": 1}, {"spin": "minority", "mean_eV": 0.37, "range_eV": [-0.03, 0.87], "filled_percent": 100, "on_the_dopant_percent": 30, "on_its_neighbours_percent": 18, "can_hold_electrons": 1}, {"spin": "majority", "mean_eV": 1.14, "range_eV": [0.31, 2.2], "filled_percent": 97, "on_the_dopant_percent": 32, "on_its_neighbours_percent": 24, "can_hold_electrons": 1}, {"spin": "minority", "mean_eV": 1.3, "range_eV": [0.45, 2.39], "filled_percent": 96, "on_the_dopant_percent": 32, "on_its_neighbours_percent": 24, "can_hold_electrons": 1}, {"spin": "majority", "mean_eV": 1.71, "range_eV": [1.48, 2.2], "filled_percent": 78, "on_the_dopant_percent": 33, "on_its_neighbours_percent": 23, "can_hold_electrons": 1}, {"spin": "minority", "mean_eV": 1.89, "range_eV": [1.66, 2.39], "filled_percent": 29, "on_the_dopant_percent": 33, "on_its_neighbours_percent": 23, "can_hold_electrons": 1}], "dopant's_own_levels": [{"shell": "p", "lies": "in the gap", "spin": "majority", "mean_eV": 0.21, "range_eV": [-0.07, 0.5], "filled_percent": 100, "on_the_dopant_percent": 33}, {"shell": "p", "lies": "in the gap", "spin": "minority", "mean_eV": 0.52, "range_eV": [-0.03, 1.08], "filled_percent": 100, "on_the_dopant_percent": 35}], "energies_looked_at_eV": [-1.4, 6.1]}, "TASK, a meta-GGA made for band gaps": {"k_mesh": "6×6×6, shifted off Γ", "spin": "It was started with a moment, and the array's moments are all parallel. An edge's level is the two spins' mean.", "outcome": "It gives no free carriers to the host's bands. The Fermi level lies in a partly filled band of the dopant's own making.", "moment_bohr_magnetons": {"in_the_dopant's_sphere": 0.12, "in_its_neighbours'": 0.07}, "undoped_gap_eV": 2.955, "conduction_edge": {"note": "It isn't well defined, since the dopant spreads its weight over levels that lie well apart.", "split_in_the_minority_spin_between": [{"shift_eV": -3.179, "weight_percent": 8}, {"shift_eV": -0.43, "weight_percent": 24}, {"shift_eV": 0.247, "weight_percent": 28}, {"shift_eV": 0.477, "weight_percent": 26}]}, "valence_edge": {"note": "It isn't well defined, since the dopant spreads its weight over levels that lie well apart.", "split_in_the_majority_spin_between": [{"shift_eV": -0.397, "weight_percent": 67}, {"shift_eV": 2.337, "weight_percent": 20}]}, "impurity_bands_in_the_gap": [{"spin": "majority", "mean_eV": 0.33, "range_eV": [-0.04, 0.86], "filled_percent": 100, "on_the_dopant_percent": 31, "on_its_neighbours_percent": 17, "can_hold_electrons": 1}, {"spin": "minority", "mean_eV": 0.41, "range_eV": [0.01, 0.93], "filled_percent": 100, "on_the_dopant_percent": 31, "on_its_neighbours_percent": 18, "can_hold_electrons": 1}, {"spin": "majority", "mean_eV": 1.22, "range_eV": [0.36, 2.34], "filled_percent": 97, "on_the_dopant_percent": 33, "on_its_neighbours_percent": 23, "can_hold_electrons": 1}, {"spin": "minority", "mean_eV": 1.39, "range_eV": [0.52, 2.52], "filled_percent": 96, "on_the_dopant_percent": 33, "on_its_neighbours_percent": 23, "can_hold_electrons": 1}, {"spin": "majority", "mean_eV": 1.82, "range_eV": [1.57, 2.34], "filled_percent": 78, "on_the_dopant_percent": 33, "on_its_neighbours_percent": 22, "can_hold_electrons": 1}, {"spin": "minority", "mean_eV": 2.0, "range_eV": [1.76, 2.52], "filled_percent": 29, "on_the_dopant_percent": 34, "on_its_neighbours_percent": 22, "can_hold_electrons": 1}], "dopant's_own_levels": [{"shell": "p", "lies": "in the gap", "spin": "majority", "mean_eV": 0.24, "range_eV": [-0.04, 0.54], "filled_percent": 100, "on_the_dopant_percent": 34}, {"shell": "p", "lies": "in the gap", "spin": "minority", "mean_eV": 0.57, "range_eV": [0.01, 1.16], "filled_percent": 100, "on_the_dopant_percent": 36}], "energies_looked_at_eV": [-1.5, 6.5]}, "LAK, a meta-GGA made for gaps and bonding": {"k_mesh": "6×6×6, shifted off Γ", "spin": "It was started with a moment, and the array's moments are all parallel. An edge's level is the two spins' mean.", "outcome": "It gives no free carriers to the host's bands. The Fermi level lies in a partly filled band of the dopant's own making.", "moment_bohr_magnetons": {"in_the_dopant's_sphere": 0.13, "in_its_neighbours'": 0.06}, "undoped_gap_eV": 3.008, "conduction_edge": {"note": "It isn't well defined, since the dopant spreads its weight over levels that lie well apart.", "split_in_the_minority_spin_between": [{"shift_eV": -3.19, "weight_percent": 8}, {"shift_eV": -0.493, "weight_percent": 24}, {"shift_eV": 0.176, "weight_percent": 21}, {"shift_eV": 0.398, "weight_percent": 33}]}, "valence_edge": {"note": "It isn't well defined, since the dopant spreads its weight over levels that lie well apart.", "split_in_the_majority_spin_between": [{"shift_eV": -0.389, "weight_percent": 67}, {"shift_eV": 2.316, "weight_percent": 20}]}, "impurity_bands_in_the_gap": [{"spin": "majority", "mean_eV": 0.38, "range_eV": [0.02, 0.87], "filled_percent": 100, "on_the_dopant_percent": 31, "on_its_neighbours_percent": 18, "can_hold_electrons": 1}, {"spin": "minority", "mean_eV": 0.46, "range_eV": [0.07, 0.95], "filled_percent": 100, "on_the_dopant_percent": 31, "on_its_neighbours_percent": 19, "can_hold_electrons": 1}, {"spin": "majority", "mean_eV": 1.25, "range_eV": [0.42, 2.32], "filled_percent": 97, "on_the_dopant_percent": 33, "on_its_neighbours_percent": 24, "can_hold_electrons": 1}, {"spin": "minority", "mean_eV": 1.45, "range_eV": [0.63, 2.54], "filled_percent": 95, "on_the_dopant_percent": 33, "on_its_neighbours_percent": 24, "can_hold_electrons": 1}, {"spin": "majority", "mean_eV": 1.81, "range_eV": [1.57, 2.32], "filled_percent": 80, "on_the_dopant_percent": 33, "on_its_neighbours_percent": 23, "can_hold_electrons": 1}, {"spin": "minority", "mean_eV": 2.03, "range_eV": [1.8, 2.54], "filled_percent": 28, "on_the_dopant_percent": 33, "on_its_neighbours_percent": 23, "can_hold_electrons": 1}], "dopant's_own_levels": [{"shell": "p", "lies": "in the gap", "spin": "majority", "mean_eV": 0.29, "range_eV": [0.02, 0.58], "filled_percent": 100, "on_the_dopant_percent": 34}, {"shell": "p", "lies": "in the gap", "spin": "minority", "mean_eV": 0.63, "range_eV": [0.07, 1.23], "filled_percent": 100, "on_the_dopant_percent": 36}], "energies_looked_at_eV": [-1.5, 6.5]}}, "run_times": ["PBEsol relaxation of a doped cell in VASP, 12 runs (72 atoms): 181 to 422 s each on 8 vCPUs (AMD EPYC).", "r²SCAN relaxation of a doped cell in VASP, 3 runs (72 atoms): 703 to 2,336 s each on 32 vCPUs (AMD EPYC, Intel Xeon).", "r²SCAN relaxation of a doped cell in VASP, 4 runs (32 atoms): 216 to 1,070 s each on 16 vCPUs (AMD EPYC, Intel Xeon).", "r²SCAN bands of the doped cell in VASP, 2 runs (32 atoms): 257 to 443 s each on 16 vCPUs (AMD EPYC, Intel Xeon).", "r²SCAN stress of the doped cell in VASP, 2 runs (32 atoms): 594 to 659 s each on 16 vCPUs (AMD EPYC, Intel Xeon).", "r²SCAN stress of the undoped cell in VASP (32 atoms): 356 s on 8 vCPUs (AMD EPYC).", "r²SCAN bands of the undoped cell in VASP (32 atoms): 197 s on 16 vCPUs (AMD EPYC).", "TASK bands of the doped cell in VASP (32 atoms): 400 s on 16 vCPUs (AMD EPYC).", "TASK bands of the undoped cell in VASP (32 atoms): 255 s on 16 vCPUs (AMD EPYC).", "LAK bands of the doped cell in VASP (32 atoms): 447 s on 16 vCPUs (AMD EPYC).", "LAK bands of the undoped cell in VASP (32 atoms): 255 s on 16 vCPUs (AMD EPYC).", "HSE06 bands of the doped cell in VASP (32 atoms): 2,234 s on 32 vCPUs (AMD EPYC).", "HSE06 bands of the undoped cell in VASP (32 atoms): 853 s on 32 vCPUs (AMD EPYC)."]}